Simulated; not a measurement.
{"formula": "KGdP4O12", "space_group": "P2_1", "property": "Mössbauer parameters", "of": {"nucleus": "155Gd"}, "method": {"name": "r²SCAN", "program": "dft", "known_error": "In our tests its isomer shifts missed 17 measured ones by 0.02 mm/s on average, of a range of 0.7."}, "notes": ["The parameters are for atoms at rest. Velocities are for the γ ray of 86.5 keV. The coupling is eQVzz, for the ground level's tabulated quadrupole moment Q of +1270 mb (Stone, IAEA, INDC(NDS)-0833, 2021).", "The isomer shift is against a source in SmPd₃, from the density at the nucleus by a straight line that is fitted to the measured shifts of 17 sites. Thirteen of those sites are in closely related silicides, and none is in an oxide. In our tests on three metals, Vzz was 0.4 to 1.6 times the measured one.", "Spin–orbit coupling is left out, which can move the gradients at and beside Gd. In our tests it moved some heavy elements' by next to nothing, and Bi's in Bi₂Se₃ by over half.", "The gradients are those of the magnetic state, whose order, uneven filling of the orbitals or slight distortion can give a site a gradient or an asymmetry that the structure's symmetry forbids.", "The remaining notes are on the crystal's structure and ground state.", "The gap in r²SCAN is typically 20 to 30% too narrow, by our tests.", "r²SCAN can choose the wrong magnetic order, or give one to a crystal that really has none."], "caution": "The crystal's structure or ground state is in some doubt; see the notes after the results.", "values": {"sites": {"Gd": {"isomer_shift_mm_per_s": 0.62, "quadrupole_coupling_mm_per_s": 2.08, "Vzz_1e21_V_per_m2": 4.72, "asymmetry": 0.73, "Vzz_axis": "at 52° to its shortest bond (to O)"}}}, "structure": {"cell": {"a": 7.262, "b": 8.377, "c": 7.925, "beta": 91.75}, "sites": [["K", "2a", 0.2321, -0.0005, 0.28], ["Gd", "2a", 0.2637, 0.3146, 0.7572], ["P", "2a", 0.0644, 0.9388, 0.9033], ["P", "2a", 0.1174, 0.5673, 0.3995], ["P", "2a", 0.4, 0.7332, 0.9003], ["P", "2a", 0.4989, 0.4642, 0.3803], ["O", "2a", 0.0299, 0.7219, 0.3519], ["O", "2a", 0.038, 0.4286, 0.278], ["O", "2a", 0.0714, 0.41, 0.9628], ["O", "2a", 0.1101, 0.5106, 0.5768], ["O", "2a", 0.1818, 0.0831, 0.9272], ["O", "2a", 0.188, 0.7823, 0.8847], ["O", "2a", 0.3261, 0.5774, 0.3431], ["O", "2a", 0.3325, 0.0656, 0.6141], ["O", "2a", 0.4147, 0.5715, 0.8252], ["O", "2a", 0.4669, 0.3634, 0.5316], ["O", "2a", 0.4701, 0.7625, 0.0763], ["O", "2a", 0.4908, 0.3575, 0.2141]], "relaxed_in": "r²SCAN", "starting_structure": "a calculated one from the Materials Project"}, "ground_state": {"method": "r²SCAN", "program": "dft", "energy_above_hull_meV_per_atom": 0, "magnetic_order": "ferromagnetic", "kind_of_order_is_decided_in_this_method": false}, "notes_on_the_results": {"notes": ["No hyperfine field is given, since in our tests at Eu and Gd its contact part was 3 to 8 times the whole measured field.", "The remaining notes are on the crystal's structure and ground state.", "The magnetic order is undecided, since the lowest states are too close to rank with confidence."]}, "run_times": {"this_property": ["r²SCAN single point with electric field gradients (36 atoms, 96 k-points, spin-polarised): 2.5 min on 16 vCPUs (AMD EPYC)."]}}